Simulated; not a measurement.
{"formula": "Sr3UO6", "space_group": "P2_1/c", "property": "Raman spectrum", "method": {"name": "harmonic modes at Γ, from force constants, Born charges and Raman tensors by perturbation theory in r²SCAN, with Placzek's formula for a powder's areas at 532 nm and 300 K, off resonance", "program": "The DFT code, with our own scripts for the modes, their symmetries and their areas", "known_error": "In our tests on 40 insulators, half of 110 measured Raman lines were met within 1.4%, and nine in ten within 7%; the line of largest area was the one that is measured strongest in 8 of 10 crystals (whose spectra we took from memory), and no efficiency was set against a measured one."}, "notes": ["Strongest means of largest area. Widths aren't calculated, and a narrow line may stand taller.", "Only a few kinds of bond are examined in naming a mode's motion, so it may also stretch others.", "The vibrations are calculated without spin–orbit coupling, which can shift them with such heavy atoms.", "The remaining notes are on the crystal's structure and ground state.", "A real form can lie above another if it is made at high pressure or temperature. DFT can also misrank two forms, as r²SCAN puts rutile above anatase, and hcp Co above bcc.", "Where empty 5f levels set the gap, that in r²SCAN can be far narrower than a hybrid functional's, and we haven't tested it against measurement.", "With spin–orbit coupling a gap in r²SCAN is usually too narrow, so it needn't be nearer the real one than the gap without."], "caution": "Some of these results are doubtful; see the notes after them.", "values": {"lines_allowed_by_symmetry": 24, "strongest_line_cm-1": 710, "strongest_line_percent_of_area": 36, "strongest_line_efficiency_1e-9_per_cm_per_sr": 180, "total_efficiency_1e-9_per_cm_per_sr": 490, "lines": [{"frequency_cm-1": 77, "symmetry": "Ag", "area_percent_of_strongest": 21, "kinetic_energy_and_motion": "Sr 68%, O 32%"}, {"frequency_cm-1": 92, "symmetry": "Bg", "area_percent_of_strongest": 3, "kinetic_energy_and_motion": "Sr 54%, O 46%"}, {"frequency_cm-1": 101, "symmetry": "Ag", "area_percent_of_strongest": 7, "kinetic_energy_and_motion": "Sr 50%, O 50%"}, {"frequency_cm-1": 120, "symmetry": "Ag", "area_percent_of_strongest": 3, "kinetic_energy_and_motion": "Sr 97%"}, {"frequency_cm-1": 124, "symmetry": "Bg", "area_percent_of_strongest": 1, "kinetic_energy_and_motion": "Sr 96%"}, {"frequency_cm-1": 146, "symmetry": "Bg", "area_percent_of_strongest": 10, "kinetic_energy_and_motion": "Sr 84%, O 16%"}, {"frequency_cm-1": 152, "symmetry": "Bg", "area_percent_of_strongest": 8, "kinetic_energy_and_motion": "O 61%, Sr 39%; turns UO₆ groups"}, {"frequency_cm-1": 184, "symmetry": "Ag", "area_percent_of_strongest": 8, "kinetic_energy_and_motion": "Sr 52%, O 48%"}, {"frequency_cm-1": 202, "symmetry": "Ag", "area_percent_of_strongest": 4, "kinetic_energy_and_motion": "O 74%, Sr 26%; turns UO₆ groups"}, {"frequency_cm-1": 206, "symmetry": "Bg", "area_percent_of_strongest": 2, "kinetic_energy_and_motion": "O 91%; turns UO₆ groups"}, {"frequency_cm-1": 241, "symmetry": "Bg", "area_percent_of_strongest": 3, "kinetic_energy_and_motion": "O 89%; turns UO₆ groups"}, {"frequency_cm-1": 255, "symmetry": "Ag", "area_percent_of_strongest": 3, "kinetic_energy_and_motion": "O 97%; turns UO₆ groups"}, {"frequency_cm-1": 316, "symmetry": "Ag", "area_percent_of_strongest": 7, "kinetic_energy_and_motion": "O 98%; bends UO₆ groups"}, {"frequency_cm-1": 322, "symmetry": "Bg", "area_percent_of_strongest": 3, "kinetic_energy_and_motion": "O 98%; bends UO₆ groups"}, {"frequency_cm-1": 357, "symmetry": "Ag", "area_percent_of_strongest": 27, "kinetic_energy_and_motion": "O 100%; bends UO₆ groups"}, {"frequency_cm-1": 362, "symmetry": "Ag", "area_percent_of_strongest": 18, "kinetic_energy_and_motion": "O 100%; bends UO₆ groups"}, {"frequency_cm-1": 363, "symmetry": "Bg", "area_percent_of_strongest": 17, "kinetic_energy_and_motion": "O 99%; bends UO₆ groups"}, {"frequency_cm-1": 396, "symmetry": "Bg", "area_percent_of_strongest": 9, "kinetic_energy_and_motion": "O 99%; bends UO₆ groups"}, {"frequency_cm-1": 413, "symmetry": "Ag", "area_percent_of_strongest": 6, "kinetic_energy_and_motion": "O 100%; stretches U–O antisymmetrically"}, {"frequency_cm-1": 432, "symmetry": "Ag", "area_percent_of_strongest": 7, "kinetic_energy_and_motion": "O 99%; stretches U–O antisymmetrically"}, {"frequency_cm-1": 452, "symmetry": "Bg", "area_percent_of_strongest": 7, "kinetic_energy_and_motion": "O 100%; stretches U–O antisymmetrically"}, {"frequency_cm-1": 546, "symmetry": "Bg", "area_percent_of_strongest": 2, "kinetic_energy_and_motion": "O 98%; stretches U–O antisymmetrically"}, {"frequency_cm-1": 710, "symmetry": "Ag", "area_percent_of_strongest": 100, "kinetic_energy_and_motion": "O 100%; stretches U–O symmetrically"}, {"frequency_cm-1": 710, "symmetry": "Bg", "area_percent_of_strongest": "<1", "kinetic_energy_and_motion": "O 100%; stretches U–O symmetrically"}], "optical_modes_by_where_symmetry_allows_them": {"Raman": "12Ag + 12Bg", "infrared": "17Au + 16Bu"}, "mean_electronic_permittivity": 3.74}, "structure": {"cell": {"a": 6.007, "b": 6.238, "c": 10.477, "beta": 124.59}, "sites": [["Sr", "2a", 0, 0, 0], ["Sr", "4e", 0.2288, 0.0508, 0.744], ["U", "2d", 0.5, 0, 0.5], ["O", "4e", 0.1671, 0.1768, 0.4487], ["O", "4e", 0.2505, 0.7264, 0.4243], ["O", "4e", 0.3935, 0.061, 0.2749]], "relaxed_in": "r²SCAN", "starting_structure": "a measured one from the Crystallography Open Database"}, "ground_state": {"method": "r²SCAN", "program": "dft", "energy_above_hull_meV_per_atom": 6, "magnetic_order": "none"}, "notes_on_the_results": {"notes": ["In the vibration at 710 cm⁻¹, with the largest move of an atom taken as 0.1 Å, the first-order changes of length include +0.09 to +0.10 Å for U–O (2.07 to 2.11 Å long, and changing most at 2.07) and −0.09 to 0.00 Å for Sr–O (2.44 to 2.92 Å long, and changing most at 2.44).", "For the three strongest lines, the sites with at least 15% of the kinetic energy are: O1 (40%), O2 (31%) and O3 (30%) in the Ag line at 710 cm⁻¹; O3 (49%) and O2 (38%) in the Ag line at 357 cm⁻¹; Sr2 (68%) and O1 (25%) in the Ag line at 77 cm⁻¹. An element's sites are numbered in the structure's order.", "With a least direct gap of only 2.50 eV in r²SCAN, the Raman strengths are rough, and in our test a gap of 1.2 eV gave ZnO the wrong strongest line. They grow fast as a gap narrows, so any error in the gap shows in them, and a laser of 2.33 eV that is near the real gap, or above it, gives other strengths, by resonance.", "A compound of uranium(VI) may be coloured, and near resonance with the laser, even where its calculated gap is wide. In our own test HSE06 gave Cs₂UO₂Cl₄, in space group C2/m, a gap of 4.2 eV, whereas that crystal starts to absorb at 2.5 eV (as quoted by Oher et al., arXiv:1912.05408).", "In its harmonic spectrum, by frozen waves, a mode at Γ or on the zone's boundary is too soft, beside the calculation's noise, to be sure of its frequency or that it's real.", "The remaining notes are on the crystal's structure and ground state.", "The crystal lies 6 meV per atom above another structure of this formula, one built by analogy with a form of Ca₃UO₆, in space group R-3."]}, "run_times": {"this_property": ["r²SCAN DFPT Γ-point phonons, permittivity and Born charges with their ground state (20 atoms, 60 k-points, 96-point k-mesh for the field's response in a reduced basis): 9.0 min on 16 vCPUs (AMD EPYC).", "r²SCAN DFPT Raman tensors and χ⁽²⁾ with their ground state (20 atoms, 48 k-points, 4×4×4 k-mesh for the field's response in a reduced basis): 16 min on 16 vCPUs (Intel Xeon).", "Together these used 6.6 vCPU-hours."]}}